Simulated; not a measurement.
{"formula": "Ca2FeWO6", "space_group": "P2_1/c", "property": "effective masses", "method": {"name": "r²SCAN+U without spin–orbit coupling or phonons, as the bare bands' conductivity masses, averaged over each edge's carriers at 300 K", "program": "The DFT code and BoltzTraP2 26.3.1"}, "notes": ["A carrier's mass is the harmonic mean over directions.", "The distance to the next band is the least at one k-point, among the states within 0.1 eV of the edge.", "Spin–orbit coupling on its heavy atoms can change the masses markedly.", "The moments are held in their order, which a real crystal may have lost at 300 K. Another order, even of nearly the same energy, can halve or double a heavy mass.", "Values are capped at 50 mₑ. A heavier mass is only rough, and the interpolation's noise can make it far too light.", "These masses can depend strongly on the U, and with the same U two codes differed by a quarter in one of our tests. Real carriers in such a crystal may hop as small polarons, which are left out.", "The remaining notes are on the crystal's structure and ground state.", "In our tests on oxides, the gap in r²SCAN with a U missed measured ones by 0.5 eV on average, and was about as often too wide as too narrow.", "r²SCAN+U can choose the wrong magnetic order, or give one to a crystal that really has none."], "caution": "Some of these results are doubtful; see the notes after them.", "structure": {"cell": {"a": 5.445, "b": 5.675, "c": 9.448, "beta": 126.05}, "sites": [["Ca", "4e", 0.2629, 0.0599, 0.7473], ["Fe", "2a", 0, 0, 0], ["W", "2d", 0.5, 0, 0.5], ["O", "4e", 0.1588, 0.0317, 0.2576], ["O", "4e", 0.261, 0.6847, 0.0471], ["O", "4e", 0.3723, 0.2181, 0.0528]], "relaxed_in": "r²SCAN+U (U = 2.5 eV on Fe and 3 eV on W)", "starting_structure": "a calculated one from the Materials Project"}, "values": {"electron_mass_mₑ": 2.5, "electron_masses_by_direction_mₑ": {"at 13° from c": 1.6, "along b": 2.5, "at 13° from the normal to the bc plane": 5.4}, "electron_density_of_states_mass_mₑ": 2.3, "effective_density_of_conduction_states_at_300_K_per_cm3": 8.6e+19, "distance_to_the_next_conduction_band_of_its_spin_eV": 0.0, "hole_mass_mₑ": 8.2, "hole_masses_by_direction_mₑ": {"along b": 2.8, "at 7° from a": "over 50", "at 7° from the normal to the ab plane": "over 50"}, "hole_density_of_states_mass_mₑ": 14, "effective_density_of_valence_states_at_300_K_per_cm3": 1.4e+21, "distance_to_the_next_valence_band_of_its_spin_eV": 0.0}, "ground_state": {"method": "r²SCAN+U", "program": "dft", "energy_above_hull_meV_per_atom": 0, "magnetic_order": "antiferromagnetic"}, "notes_on_the_results": {"notes": ["Holes: 2.77 mₑ along b, 200 at 7° from a and 760 at 7° from the normal to the ab plane, with a harmonic mean of 8.18. Their density-of-states mass, with all bands and valleys, is 14.4 mₑ. Two bands of one spin meet at the edge, to within 5 meV.", "The magnetic cell is twice as large as the crystal's primitive cell. That folds the bands, so the next band can be the same one, brought from another wavevector.", "The remaining notes are on the crystal's structure and ground state.", "The lowest calculated mixture of competing phases rests on the fitted energy of Fe, with which that metal's compounds are usually off by 0.1 eV for each of its atoms, and seldom by over 0.3. Alloys and other metal-rich compounds of Fe are left out in r²SCAN+U, and one of them might lower the mixture."], "on_the_method": {"known_error": "We have no test on magnets or on bands as narrow as its holes', whose masses depend strongly on the functional and the U, and whose real carriers often hop as small polarons."}}, "run_times": {"this_property": ["r²SCAN+U single point with band energies, 5 runs (40 atoms, 96 k-points, spin-polarised): from 76 s (bands at 39 k-points) to 5.3 min (bands at 320 k-points) on 16 vCPUs (AMD EPYC), summing to 19 min.", "BoltzTraP2, band interpolation and Boltzmann transport (40 atoms, 20 bands, 529 irreducible k-points): 8 s on 4 vCPUs (Intel Xeon).", "Together these used 5.0 vCPU-hours."]}}